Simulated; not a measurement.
{"material": "amorphous Si₇₈Mg₂₂ oxynitride with 44% N", "family": "silicate glasses and oxynitrides", "design": {"base": "Si", "second": "Mg", "second_percent": 22, "third": null, "third_percent": 0, "fourth": null, "fourth_percent": 0, "nitrogen": 44}, "nominal_atomic_percent": {"Mg": 8.95, "N": 26.11, "O": 33.23, "Si": 31.72}, "method": "One cell of this glass, which learned potentials quenched from the melt and DFT then relaxed. One cell's values scatter about the glass's. Springs kept the hot anions from pairing. So fast a quench leaves more disorder than a real glass has, and the composition may really crystallise or unmix. VASP then calculated the cells in r²SCAN+rVV10 at one k-point, without spin. A cell counts as relaxed if no force is over 0.15 eV/Å. A learned potential proposes how the ions follow a strain or a field, and directions in which it slides are pinned. That can leave one cell's modulus a fifth too high. The moduli are Voigt's averages, an upper bound. Neighbours are counted within 1.32 times the cation's usual distance to its three nearest anions, and their means are over the cations. The mean bond length averages each kind of bond's median. The formation energy is from the elements' crystals and molecules, whose runs had their own cutoff and k-meshes, with no correction. The electrons' responses are plain r²SCAN's. The spectrum is of independent electrons on a finer mesh, with the empty bands raised by HSE06's shift. Tauc's line is fitted where α is 30,000 to 200,000 per cm, and no gap is given where it ends well below the cells' lowest transitions. The index is at 633 nm, from ε∞ in a finite field, with that spectrum's dispersion.", "check_against_measurements": {"summary": "Against measurements on dense films and bulk glasses of oxides and oxynitrides, this method's mean error, and its root-mean-square error in a change, were: density 1% low and 5% (45 cases); Young's modulus 18% low and 21% (29 cases); index 1% high and 3% (34 cases); dielectric constant κ 3% low and 37% (76 cases); Tauc gap 13% low and 23% (31 cases, and 1 with no value). Over amorphous materials of all sorts, they were 1% high and 2% for 50 bond lengths, and 1% high and 13% for 53 coordination numbers. No formation energy or thermal conductivity was compared.", "properties": {"density": {"bar": "met", "least_change_taken_as_resolved": "12%"}, "Young's modulus": {"bar": "missed, with an error in a change of 21% (23% among films), against a bar of 11% and 64% for predicting no change", "least_change_taken_as_resolved": "26%"}, "refractive index": {"bar": "missed, with an error in a change of 4.1% among films, against a bar of 3.5% and 19% for predicting no change", "least_change_taken_as_resolved": "7%"}, "dielectric constant κ": {"bar": "missed, with an error in a change of 37% (45% among films), against a bar of 15% and 90% for predicting no change", "least_change_taken_as_resolved": "45%"}, "Tauc gap": {"bar": "missed, with an error in a change of 23%, against a bar of 9% and 39% for predicting no change", "least_change_taken_as_resolved": "26%"}, "mean bond length": {"bar": "missed, with an error in a change of 2.7% among films, against a bar of 2% and 22% for predicting no change", "least_change_taken_as_resolved": "4%"}, "mean coordination number": {"bar": "missed, with an error in a change of 13% (15% among films), against a bar of 10% and 69% for predicting no change", "least_change_taken_as_resolved": "17%"}}}, "atoms_in_the_cell": {"Mg": 9, "N": 26, "O": 34, "Si": 32}, "density_g_per_cm3": 2.914, "youngs_modulus_gpa": 153.11, "mean_coordination": 4.268, "mean_bond_length_angstrom": 1.801, "formation_energy_ev_per_atom": -2.098, "static_dielectric_constant": 7.995, "refractive_index": 1.786, "tauc_gap_ev": 5.377, "bulk_modulus_gpa": 96.758, "shear_modulus_gpa": 61.924, "electronic_dielectric_constant": 3.125, "hse06_gap_between_levels_at_gamma_ev": 4.359, "failures": [], "structure_from_the_learned_potential": {"cubic_cell_side_angstrom": 10.504, "positions_angstrom": {"Mg": [[6.014, 9.451, 2.594], [1.018, 3.976, 5.137], [1.998, 8.024, 10.217], [4.576, 6.735, 1.15], [0.411, 10.407, 0.985], [7.034, 2.839, 8.216], [2.243, 4.905, 0.135], [9.869, 6.338, 4.855], [3.204, 3.436, 7.789]], "N": [[3.786, 2.973, 0.273], [8.474, 6.627, 1.303], [7.277, 5.089, 3.331], [7.106, 1.135, 6.519], [1.786, 5.814, 4.731], [2.42, 7.827, 3.472], [7.386, 2.714, 3.93], [5.982, 5.113, 0.328], [0.842, 0.358, 6.871], [7.327, 10.289, 3.863], [6.85, 10.191, 8.829], [5.031, 3.47, 2.354], [9.819, 6.069, 6.954], [2.889, 1.894, 3.08], [4.47, 0.333, 9.77], [9.06, 9.435, 7.284], [9.387, 3.958, 1.952], [0.176, 5.386, 10.422], [5.175, 4.307, 5.139], [4.548, 8.072, 8.124], [8.723, 8.748, 10.104], [5.231, 1.345, 4.858], [10.45, 1.444, 2.136], [8.438, 7.591, 4.026], [6.494, 2.353, 10.235], [0.901, 8.119, 6.006]], "O": [[6.415, 9.079, 6.364], [2.805, 0.382, 5.159], [1.639, 4.129, 8.774], [0.361, 7.963, 8.675], [2.144, 0.655, 0.532], [0.118, 10.426, 9.373], [8.044, 6.1, 9.097], [6.09, 6.663, 6.278], [3.281, 6.459, 9.886], [4.431, 0.059, 7.143], [0.475, 8.357, 0.817], [6.057, 7.474, 2.504], [2.189, 6.545, 7.564], [2.992, 5.648, 1.953], [3.841, 7.889, 5.643], [9.671, 4.339, 4.595], [4.453, 5.265, 7.679], [0.715, 1.765, 4.571], [1.657, 3.562, 1.668], [2.388, 1.606, 8.714], [9.285, 3.882, 8.396], [3.355, 8.52, 1.115], [9.102, 9.297, 2.145], [0.349, 6.187, 2.516], [7.187, 4.585, 7.187], [4.176, 10.011, 3.105], [9.846, 9.897, 4.689], [2.458, 9.526, 8.707], [5.054, 2.573, 7.552], [6.544, 10.112, 0.744], [1.577, 10.111, 2.813], [10.502, 2.684, 10.268], [6.344, 7.64, 10.329], [2.168, 2.821, 6.275]], "Si": [[1.93, 6.24, 3.051], [2.857, 9.117, 2.523], [3.654, 6.58, 8.318], [6.085, 0.758, 10.051], [1.252, 1.202, 3.103], [0.091, 2.878, 1.381], [7.427, 6.726, 2.992], [9.878, 5.478, 1.37], [6.021, 3.925, 3.767], [3.215, 1.431, 10.194], [9.723, 9.125, 8.83], [8.556, 3.909, 3.493], [5.229, 7.993, 6.514], [2.327, 7.44, 5.13], [3.876, 0.87, 4.028], [1.43, 0.313, 8.46], [8.612, 5.28, 7.808], [5.314, 1.326, 6.569], [5.698, 5.098, 6.446], [7.182, 6.182, 10.466], [3.327, 3.126, 1.999], [4.099, 9.719, 8.491], [0.627, 7.023, 7.337], [0.139, 4.049, 9.37], [1.694, 1.37, 5.813], [7.419, 10.069, 7.188], [7.091, 9.056, 10.084], [10.428, 9.555, 6.139], [6.976, 1.221, 4.622], [8.639, 9.257, 3.759], [5.541, 3.5, 0.625], [9.408, 8.149, 1.046]]}}, "structure_relaxed_by_dft": {"cubic_cell_side_angstrom": 10.489, "positions_angstrom": {"Mg": [[6.004, 9.442, 2.591], [1.01, 3.964, 5.148], [1.994, 8.014, 10.192], [4.571, 6.732, 1.142], [0.402, 10.389, 0.992], [7.037, 2.837, 8.206], [2.24, 4.889, 0.129], [9.882, 6.332, 4.835], [3.21, 3.429, 7.779]], "N": [[3.775, 2.977, 0.272], [8.455, 6.614, 1.3], [7.259, 5.085, 3.337], [7.105, 1.142, 6.509], [1.772, 5.807, 4.726], [2.428, 7.808, 3.462], [7.371, 2.715, 3.925], [5.954, 5.119, 0.319], [0.84, 0.357, 6.869], [7.322, 10.272, 3.862], [6.85, 10.188, 8.822], [5.025, 3.46, 2.352], [9.802, 6.058, 6.936], [2.879, 1.898, 3.085], [4.47, 0.34, 9.767], [9.052, 9.419, 7.273], [9.357, 3.955, 1.937], [0.167, 5.375, 10.395], [5.146, 4.285, 5.129], [4.552, 8.061, 8.111], [8.708, 8.725, 10.09], [5.226, 1.334, 4.854], [10.418, 1.438, 2.146], [8.445, 7.578, 4.019], [6.5, 2.364, 10.229], [0.9, 8.106, 5.997]], "O": [[6.422, 9.067, 6.359], [2.801, 0.37, 5.157], [1.637, 4.122, 8.751], [0.367, 7.944, 8.664], [2.129, 0.664, 0.535], [0.116, 10.41, 9.369], [8.015, 6.089, 9.074], [6.072, 6.651, 6.255], [3.27, 6.446, 9.871], [4.431, 0.064, 7.14], [0.48, 8.346, 0.818], [6.052, 7.473, 2.504], [2.197, 6.53, 7.54], [2.991, 5.623, 1.941], [3.84, 7.902, 5.627], [9.662, 4.334, 4.581], [4.453, 5.252, 7.671], [0.712, 1.771, 4.576], [1.641, 3.556, 1.669], [2.391, 1.604, 8.699], [9.26, 3.865, 8.377], [3.348, 8.5, 1.102], [9.086, 9.289, 2.138], [0.349, 6.175, 2.506], [7.17, 4.576, 7.167], [4.172, 10.002, 3.088], [9.846, 9.89, 4.676], [2.46, 9.51, 8.71], [5.055, 2.575, 7.555], [6.541, 10.105, 0.756], [1.576, 10.095, 2.808], [10.479, 2.672, 10.247], [6.327, 7.635, 10.318], [2.176, 2.817, 6.271]], "Si": [[1.934, 6.22, 3.047], [2.854, 9.1, 2.512], [3.655, 6.57, 8.306], [6.086, 0.768, 10.046], [1.239, 1.202, 3.104], [0.076, 2.865, 1.38], [7.418, 6.719, 2.999], [9.863, 5.468, 1.359], [6.004, 3.919, 3.761], [3.208, 1.432, 10.183], [9.709, 9.106, 8.822], [8.539, 3.904, 3.484], [5.226, 7.991, 6.502], [2.324, 7.435, 5.122], [3.867, 0.868, 4.025], [1.43, 0.311, 8.456], [8.596, 5.271, 7.785], [5.311, 1.332, 6.563], [5.683, 5.086, 6.43], [7.164, 6.177, 10.45], [3.317, 3.125, 2.001], [4.105, 9.708, 8.49], [0.631, 7.003, 7.323], [0.136, 4.037, 9.348], [1.695, 1.365, 5.814], [7.419, 10.066, 7.182], [7.08, 9.049, 10.073], [10.417, 9.541, 6.13], [6.972, 1.219, 4.62], [8.636, 9.247, 3.754], [5.532, 3.503, 0.626], [9.395, 8.133, 1.046]]}}, "run_times": ["melt and quench on the learned potential PET-MAD-S 1.6 (with VASP's single points, to correct its pressure), 6 runs (98 to 101 atoms): 5,569 to 7,616 s each on 4 vCPUs (AMD EPYC).", "r²SCAN+rVV10 relaxation in VASP, 6 runs (98 to 101 atoms): 191 to 432 s each on 16 vCPUs (AMD EPYC, Intel Xeon).", "r²SCAN response to a field in VASP, 4 runs (98 to 101 atoms): 407 to 1,192 s each on 16 vCPUs (AMD EPYC, Intel Xeon).", "r²SCAN+rVV10 force constants in VASP, 4 runs (98 to 101 atoms): 430 to 804 s each on 16 vCPUs (AMD EPYC, Intel Xeon).", "r²SCAN+rVV10 elastic constants in VASP, 6 runs (98 to 101 atoms): 643 to 4,862 s each on 16 vCPUs (AMD EPYC, Intel Xeon).", "HSE06 levels in VASP, 4 runs (98 to 101 atoms): 82 to 197 s each on 16 vCPUs (AMD EPYC).", "r²SCAN optical spectrum in VASP, 4 runs (98 to 101 atoms): 318 to 727 s each on 16 vCPUs (AMD EPYC)."]}